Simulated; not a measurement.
{"formula": "NiCuSn2", "space_group": "P-3m1", "property": "plasma frequency and Fermi velocity", "method": {"name": "r²SCAN", "program": "The DFT code and BoltzTraP2 26.3.1", "known_error": "In our tests on 28 metals, its plasma frequencies missed the measured ones by 13% in the median and were mostly too high, most of all in the magnets Fe and FeSn, at 1.7 and 2.6 times the measured."}, "notes": ["BoltzTraP2 interpolated the bands from 336 irreducible k-points. The sums over the Fermi surface are at 300 K, without spin–orbit coupling. The plasma frequency is Drude's, unscreened. All electrons are taken to have one mean free path λ, which isn't calculated. Correlations that make electrons heavier are left out.", "The remaining notes are on the crystal's structure and ground state.", "r²SCAN puts grey tin, the reference for Sn, about 0.1 eV per atom too far below white tin, the metal (against the real difference in Mehl et al., arXiv:2010.07168). So a metal's formation energy can be about 0.1 eV too high for each Sn atom, as our fit to measured intermetallics also finds, with a wide scatter. That changes its energy above the hull only where elemental Sn is a competing phase."], "values": {"plasma_frequency_eV": 6.99, "rms_fermi_velocity_1e5_m_per_s": 9.4, "resistivity_times_mean_free_path_1e-16_ohm_m2": 9.71, "lowest_plasma_frequency_eV": 5.82, "highest_plasma_frequency_eV": 7.51, "resistivity_times_mean_free_path_along_best_axis_1e-16_ohm_m2": 8.77, "resistivity_times_mean_free_path_along_worst_axis_1e-16_ohm_m2": 12.3}, "structure": {"cell": {"a": 4.021, "c": 5.06}, "sites": [["Ni", "1a", 0, 0, 0], ["Cu", "1b", 0, 0, 0.5], ["Sn", "2d", "1/3", "2/3", 0.2332]], "relaxed_in": "r²SCAN", "starting_structure": "a guess, made by putting other elements into another crystal's structure, and relaxing or resizing it with learned potentials"}, "ground_state": {"method": "r²SCAN", "program": "dft", "energy_above_hull_meV_per_atom": 11, "magnetic_order": "none"}, "notes_on_the_results": {"notes": ["The plasma frequency is 7.51 eV in the ab plane and 5.82 along c, with a root mean square of 6.99. On their own k-mesh, these sums have 0.37 states per eV and atom at the Fermi level.", "The resistivity times λ is 8.77 × 10⁻¹⁶ Ω m² in the ab plane and 12.3 along c, with a harmonic mean of 9.71."]}, "run_times": {"this_property": ["r²SCAN single point with band energies, 3 runs (4 atoms, 800 k-points): from 13 s (bands at 131 k-points) to 14 s (bands at 336 k-points) on 4 vCPUs (AMD EPYC), summing to 40 s.", "BoltzTraP2, band interpolation and Boltzmann transport, 2 runs (4 atoms, 4 bands): 9 s (131 irreducible k-points) and 13 s (336 irreducible k-points) on 4 vCPUs (Intel Xeon).", "Together these used 4.1 vCPU-minutes."]}}